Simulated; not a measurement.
{"formula": "Sn2OF5", "space_group": "C2/m", "property": "phonon spectrum", "method": {"name": "harmonic phonons by finite displacements in r²SCAN", "program": "The DFT code for the forces and phonopy 4.13 for the interpolation, with our own scripts for the force constants and sums", "known_error": "In our tests of r²SCAN on insulators without moments, the highest optical frequency at Γ, without any longitudinal shift, was typically 1.3% from the measured one (91 crystals) and the entropy at 298 K 1.2% (62), with nine in ten within about 6 and 4%, but one soft polar mode was 30% too low."}, "notes": ["The force constants are from frozen waves at 6 distinct wavevectors, on a superlattice that is at least 11 Å across.", "The LO–TO splitting is from Born charges and ε∞ found by perturbation theory with r²SCAN.", "The sums over the modes are given whether or not the crystal survives to each temperature, and leave out anharmonicity and thermal expansion.", "An instability between the calculated wavevectors could be missed, as could a weak one to a uniform strain.", "The Debye temperature is that of a Debye spectrum with the same mean frequency, and can lie far from the usual one, which rests on the sound waves.", "The dispersion's lines are in the reciprocal axes of the conventional cell, and run from Γ up to the wave that doubles the primitive cell. A point with * is interpolated, which is least sure for the lowest branches, and can make a real mode imaginary. At ζ = 0 the longitudinal modes have their shift for that direction.", "Wavevectors q are in the reciprocal axes of the conventional cell.", "The values leave out spin–orbit coupling.", "The remaining notes are on the crystal's structure and ground state.", "The gap of a halide in r²SCAN is typically 25 to 35% too narrow, by our tests."], "values": {"has_imaginary_modes": false, "highest_frequency_cm-1": 744, "optical_frequencies_at_gamma_cm-1": [47, 63, 82, 88, 91, 96, 96, 107, 111, 123, 130, 138, 159, 163, 164, 174, 175, 187, 194, 207, 209, 216, 216, 239, 253, 258, 277, 279, 306, 312, 326, 445, 458, 491, 498, 507, 509, 534, 535, 559, 569, 600, 602, 604, 735], "frequencies_at_zone_boundary_cm-1": {"q = (0, 0, 1/2)": [38, 39, 41, 55, 68, 70, 82, 100, 102, 110, 111, 117, 128, 132, 148, 156, 166, 167, 169, 173, 188, 188, 201, 213, 227, 231, 242, 252, 269, 278, 283, 305, 305, 329, 443, 461, 475, 497, 520, 523, 526, 553, 565, 593, 602, 605, 641, 735], "q = (1, 0, 0)": [49, 53, 64, 76, 82, 85, 93, 94, 106, 110, 111, 131, 134, 145, 146, 146, 158, 163, 185, 185, 190, 191, 197, 210, 219, 222, 232, 234, 264, 274, 298, 303, 317, 347, 470, 476, 493, 499, 504, 528, 536, 557, 557, 571, 600, 602, 606, 738], "q = (1/2, 1/2, 0)": [50, 53, 66, 74, 78, 83, 90, 95, 103, 106, 125, 128, 130, 132, 146, 146, 155, 169, 170, 184, 190, 205, 207, 213, 222, 226, 227, 239, 241, 284, 296, 306, 324, 328, 444, 467, 483, 486, 506, 523, 547, 554, 571, 573, 579, 597, 672, 741], "q = (1/2, 1/2, 1/2)": [54, 59, 66, 70, 80, 80, 92, 97, 98, 116, 121, 125, 127, 142, 143, 152, 157, 167, 176, 183, 190, 190, 207, 214, 216, 222, 230, 244, 248, 286, 296, 303, 321, 329, 441, 471, 478, 500, 509, 514, 532, 540, 561, 581, 598, 607, 664, 740], "q = (1, 0, 1/2)": [63, 66, 69, 74, 75, 93, 94, 94, 98, 117, 121, 132, 132, 138, 145, 148, 155, 159, 167, 187, 189, 194, 212, 217, 228, 230, 232, 235, 246, 274, 296, 303, 315, 346, 454, 474, 477, 504, 520, 521, 529, 551, 568, 591, 594, 606, 608, 738]}, "dispersion_cm-1": {"(ζ, 0, 0)": {"ζ = 0": [0, 0, 0, 47, 64, 82, 91, 93, 96, 107, 111, 115, 123, 131, 138, 159, 165, 170, 175, 187, 188, 194, 207, 209, 216, 216, 239, 253, 263, 277, 305, 306, 312, 338, 445, 461, 491, 498, 509, 534, 535, 559, 567, 600, 601, 602, 604, 735], "ζ = 1/2*": [34, 38, 63, 65, 75, 83, 86, 98, 107, 111, 112, 118, 127, 138, 139, 159, 159, 169, 170, 184, 191, 202, 207, 208, 210, 220, 226, 246, 271, 275, 301, 302, 320, 339, 447, 478, 492, 498, 507, 522, 538, 559, 569, 585, 599, 603, 605, 737], "ζ = 1": [49, 53, 64, 76, 82, 85, 93, 94, 106, 110, 111, 131, 134, 145, 146, 146, 158, 163, 185, 185, 190, 191, 197, 210, 219, 222, 232, 234, 264, 274, 298, 303, 317, 347, 470, 476, 493, 499, 504, 528, 536, 557, 557, 571, 600, 602, 606, 738]}, "(0, ζ, 0)": {"ζ = 0": [0, 0, 0, 47, 63, 82, 88, 91, 97, 107, 109, 111, 130, 138, 152, 159, 163, 165, 174, 186, 194, 207, 209, 216, 216, 226, 239, 253, 258, 279, 284, 305, 312, 326, 445, 458, 491, 507, 509, 515, 534, 535, 559, 569, 600, 602, 693, 735], "ζ = 1/2*": [44, 50, 58, 76, 79, 83, 84, 96, 105, 110, 117, 127, 132, 136, 144, 148, 158, 165, 178, 186, 191, 194, 206, 212, 214, 228, 237, 249, 250, 279, 280, 305, 320, 333, 453, 462, 484, 486, 507, 515, 547, 554, 572, 573, 581, 596, 672, 744], "ζ = 1": [49, 53, 64, 76, 82, 85, 93, 94, 106, 110, 111, 131, 134, 145, 146, 146, 158, 163, 185, 185, 190, 191, 197, 210, 219, 222, 232, 234, 264, 274, 298, 303, 317, 347, 470, 476, 493, 499, 504, 528, 536, 557, 557, 571, 600, 602, 606, 738]}, "(0, 0, ζ)": {"ζ = 0": [0, 0, 0, 47, 68, 82, 88, 91, 96, 107, 111, 123, 129, 138, 152, 159, 164, 165, 175, 176, 187, 194, 209, 216, 216, 226, 239, 253, 264, 277, 279, 305, 312, 328, 445, 459, 491, 498, 509, 512, 534, 558, 559, 597, 600, 604, 640, 735], "ζ = 1/4*": [24, 25, 41, 43, 66, 77, 87, 95, 100, 108, 108, 122, 128, 137, 151, 156, 165, 165, 173, 175, 185, 193, 205, 213, 223, 228, 241, 252, 267, 278, 281, 305, 309, 329, 444, 460, 480, 502, 512, 518, 531, 556, 562, 595, 601, 605, 641, 735], "ζ = 1/2": [38, 39, 41, 55, 68, 70, 82, 100, 102, 110, 111, 117, 128, 132, 148, 156, 166, 167, 169, 173, 188, 188, 201, 213, 227, 231, 242, 252, 269, 278, 283, 305, 305, 329, 443, 461, 475, 497, 520, 523, 526, 553, 565, 593, 602, 605, 641, 735]}}, "density_of_states": {"bin_width_cm-1": 40, "percent_of_modes": [1, 10, 12, 12, 11, 11, 5, 6, 3, 0, 0, 4, 7, 5, 6, 3, 1, 0, 2]}, "mean_frequency_cm-1": 282, "mean_frequency_by_element_cm-1": {"Sn": 183, "O": 482, "F": 281}, "debye_temperature_of_the_mean_frequency_K": 540, "widest_gap_cm-1": 94, "branch_groups": [{"branches": 34, "range_cm-1": [0, 347], "kinetic_energy_percent": {"F": 62, "Sn": 31}}, {"branches": 13, "range_cm-1": [441, 693], "kinetic_energy_percent": {"F": 68, "O": 22}}, {"branches": 1, "range_cm-1": [735, 744], "kinetic_energy_percent": {"O": 94}}], "zero_point_energy_meV_per_atom": 52.4, "vibrational_free_energy_meV_per_atom": {"50 K": 52, "100 K": 49, "200 K": 35, "298 K": 12, "600 K": -96, "1000 K": -297}, "vibrational_entropy_J_per_K_mol_atoms": {"50 K": 2.7, "100 K": 8.4, "200 K": 18.4, "298 K": 26.1, "600 K": 41.8, "1000 K": 54.1}, "isochoric_heat_capacity_J_per_K_mol_atoms": {"50 K": 5.3, "100 K": 11.3, "200 K": 17.6, "298 K": 20.7, "600 K": 23.7, "1000 K": 24.5}, "isochoric_specific_heat_at_298_K_J_per_g_K": 0.475, "mean_on_site_force_constant_N_per_m": {"Sn": 393, "O": 254, "F": 122}, "rms_displacement_along_one_axis_at_298_K_Å": {"Sn": 0.09, "O": 0.096, "F": 0.136}, "rms_displacement_along_one_axis_at_0_K_Å": {"Sn": 0.036, "O": 0.056, "F": 0.07}, "rms_displacement_by_axis_at_298_K_Å": {"Sn": {"a": 0.09, "b": 0.084, "c": 0.095}, "O": {"a": 0.104, "b": 0.069, "c": 0.096}, "F": {"a": 0.128, "b": 0.145, "c": 0.133}}}, "structure": {"cell": {"a": 9.185, "b": 6.685, "c": 8.33, "beta": 116.46}, "sites": [["Sn", "2a", 0, 0, 0], ["Sn", "2c", 0, 0, 0.5], ["Sn", "4i", 0.4718, 0, 0.1759], ["O", "4g", 0, 0.3053, 0], ["F", "4i", 0.1038, 0, 0.2609], ["F", "4i", 0.2225, 0, -0.0014], ["F", "4i", 0.2995, 0, 0.6473], ["F", "8j", 0.087, 0.2908, 0.7001]], "relaxed_in": "r²SCAN", "starting_structure": "a measured one from the Crystallography Open Database"}, "ground_state": {"method": "r²SCAN", "program": "dft", "energy_above_hull_meV_per_atom": 0, "magnetic_order": "none"}, "notes_on_the_results": {"notes": ["The optical frequencies at Γ are without the shift of the longitudinal modes, which takes none above the highest.", "The zone's boundary is listed only where a wave doubles the cell. The softest mode there has 86% of its kinetic energy on F. F moves furthest."]}, "run_times": {"this_property": ["r²SCAN single point (16 atoms, 96 k-points): 16 s on 4 vCPUs (AMD EPYC).", "r²SCAN single point, 132 runs: from 7 s (16 atoms, 96 k-points) to 37 s (32 atoms, 48 k-points) on 16 vCPUs, summing to 40 min.", "r²SCAN DFPT permittivity and Born charges with their ground state (16 atoms, 48 k-points, further k-points of its own for the field's response): 21 s on 16 vCPUs (AMD EPYC).", "phonopy, phonon spectrum and thermal properties from given force constants (16 atoms): 7 s on 4 vCPUs (AMD EPYC).", "phonopy, phonon density of states from given force constants (16 atoms): 4 s on 4 vCPUs (AMD EPYC).", "phonopy, phonon dispersion from given force constants (16 atoms): 2 s on 4 vCPUs (AMD EPYC).", "Together these used 11 vCPU-hours."]}}